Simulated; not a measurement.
{"formula": "PuSe", "space_group": "R-3m", "property": "magnetic ground state among collinear orders", "method": {"name": "r²SCAN", "program": "dft", "known_error": "On compounds of Ce, Yb and the actinides in our tests, it told rightly whether a magnet has a net moment or is an antiferromagnet in 29 of 41, and gave moments to 30 of 43 that have no magnetic order."}, "notes": ["The moments are spins alone, and a site's is that within a sphere whose radius is about 0.4 of its atom's shortest bond.", "The values with spin–orbit coupling rest on a further run, with no atom moved and the spins started along c. All the others leave it out.", "A partly filled 5f shell has several states in r²SCAN, and a calculation can end in one that is up to 0.1 eV per atom above the lowest, with another gap and another ranking of the magnetic orders. In our tests, r²SCAN's volumes for metals with moments on plutonium ran from 6% too small to 10% too large. An order of the 5f electrons can distort a crystal far more here than it really does: in our tests it strained a cubic one by 3.5%.", "The moments on plutonium are the spins alone, without the orbital moment, which opposes the spin and is usually as large or larger. The real moments on plutonium, and their order, may be quite different, and in many such metals they vanish. With five 5f electrons plutonium's real moment is about 1 μB at most, and with six it is zero, so a larger spin here doesn't mean a larger real moment.", "The fillings of the 5f orbitals in these states weren't compared, so some of the difference between them may not be a coupling of the spins.", "DFT can miss strong correlation in the 5f bands of plutonium, so the real states at the Fermi level may be quite different.", "r²SCAN can give a metal moments that are too large, or that the real one lacks, and can choose the wrong order."], "caution": "Some of these results are doubtful; see the notes after them.", "values": {"magnetic_order": "antiferromagnetic", "kind_of_order_is_decided_in_this_method": true, "net_moment_μB_per_formula_unit": 0.0, "site_moments_μB": {"Pu": [5.09, -5.09]}, "with_spin_orbit": {"sizes_of_spin_moments_μB": {"Pu": 4.86}}, "without_it_on_the_same_k_points": {"sizes_of_spin_moments_μB": {"Pu": 5.09}}, "list_of_orders": [{"order": "the ground state's order (spins opposed in half of the Pu–Pu pairs at 4.19 Å and all at 5.92 Å)", "energy_meV_per_magnetic_atom": -69}, {"order": "spins opposed in 2/3 of the Pu–Pu pairs at 4.19 Å and none at 5.92 Å", "energy_meV_per_magnetic_atom": -38}, {"order": "spins opposed in 2/3 of the Pu–Pu pairs at 4.19 Å and 1/3 at 5.92 Å", "energy_meV_per_magnetic_atom": -18.5}, {"order": "parallel spins", "energy_meV_per_magnetic_atom": 0}]}, "structure": {"cell": {"a": 4.072, "c": 10.668}, "sites": [["Pu", "3a", 0, 0, 0], ["Se", "3b", 0, 0, 0.5]], "relaxed_in": "r²SCAN", "starting_structure": "a measured one from the Crystallography Open Database"}, "measured": ["Measurements find no magnetic order (quoted by Suzuki and Oppeneer, arXiv:0909.2163, 2009)."], "ground_state": {"method": "r²SCAN", "program": "dft", "energy_above_hull_meV_per_atom": 0}, "notes_on_the_results": {"notes": ["By their coarse meshes of k-points, the list's energies can be several meV off.", "Its volume ends 6% larger than in the measured structure from which it began, which is beyond the usual error.", "The crystal's relaxation began in space group Fm-3m with 2 atoms in the primitive cell, and didn't keep that symmetry.", "Spins are parallel out to 4.07 Å, and opposed in all of the Pu–Pu pairs at 4.26 Å and in all at 5.89 Å. The spins form alternating (001) layers, 3.6 Å apart. In the usual cubic axes of the undistorted crystal, they are (111) layers. The pairs that Se bridges at over 140° are Pu–Se–Pu at 5.89 Å (180°), all opposed.", "This is the lowest state found from four collinear starts. The list's distances and energies, per Pu, are from rougher runs with fewer k-points, on the structure relaxed from parallel spins. With the two compared states relaxed and with the full k-points, this state lies 92 meV per Pu below parallel spins."]}}